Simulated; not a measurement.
{"formula": "Zr8ZnC4", "space_group": "I4/m", "property": "Bader charges", "method": {"name": "r²SCAN, with Bader's analysis of the density", "program": "our DFT code", "known_error": "In our tests on over 100 crystals, our DFT code's and VASP's mean charges of an element differed by 0.01 e in the median, and by about 0.3 e at most, in perchlorates, where our DFT code's match a calculation with all the electrons."}, "notes": ["Sites are numbered by element in the order of the structure's list, and are given only where an element's atoms differ by 0.05 e or more.", "A Bader charge is not an oxidation state: in a salt it's usually smaller, and in an alloy it also counts how the atoms share the space.", "Our own script averages the atoms' charges, and gives any maximum of the density on a bond between two like atoms of a non-metal or metalloid to those atoms.", "Electrons between the atoms, as in an electride, count as an atom's unless the density has a maximum there."], "structure": {"cell": {"a": 11.518, "c": 3.369}, "sites": [["Zr", "8h", 0.0425, 0.3411, 0], ["Zr", "8h", 0.3155, 0.3536, 0], ["Zn", "2a", 0, 0, 0], ["C", "8h", 0.1549, 0.6803, 0]], "relaxed_in": "r²SCAN", "starting_structure": "a calculated one from the Alexandria database"}, "values": {"mean_charges_e": {"Zr": 1.3, "Zn": -1.21, "C": -2.29}, "charges_of_unlike_sites_e": {"Zr1": 1.14, "Zr2": 1.46}, "mean_basin_volumes_Å3": {"Zr": 16.8, "Zn": 28.2, "C": 15.1}}, "ground_state": {"method": "r²SCAN", "program": "our DFT code", "energy_above_hull_meV_per_atom": 91, "magnetic_order": "none"}, "notes_on_the_results": {"notes": ["The remaining notes are on the crystal's structure and ground state.", "The crystal's relaxation began in space group C2/m with 13 atoms in the primitive cell, and ended within 0.03 Å of the higher symmetry of space group I4/m."]}, "run_times": {"this_property": ["Our DFT code, r²SCAN single point with Bader charges (13 atoms, 480 k-points): 28 s on 16 vCPUs (Intel Xeon)."]}}